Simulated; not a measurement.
{"material": "amorphous As₈S₈₃Se₉", "family": "infrared chalcogenide glasses", "design": {"base": "S", "second": "As", "second_percent": 8, "third": "Se", "third_percent": 9, "fourth": null, "fourth_percent": 0}, "nominal_atomic_percent": {"As": 8.0, "S": 83.0, "Se": 9.0}, "method": "One cell of this glass, which learned potentials quenched from the melt and DFT then relaxed. One cell's values scatter about the glass's. The melts were cooled under a load, which was chosen to bring six trial glasses near their measured densities. So fast a quench leaves more disorder than a real glass has, and the composition may really crystallise or unmix. VASP then calculated the cells in r²SCAN+rVV10 at one k-point, without spin. A cell counts as relaxed if no force is over 0.15 eV/Å. A learned potential proposes how the ions follow a strain or a field, and directions in which it slides are pinned. That can leave one cell's modulus a fifth too high. The moduli are Voigt's averages, an upper bound. Neighbours are counted within 0.4 Å of the sum of their covalent radii but not across four-membered rings, and their means are over the atoms. The mean bond length averages each kind of bond's median. The formation energy is from the elements' crystals and molecules, whose runs had their own cutoff and k-meshes, with no correction. The electrons' responses are plain r²SCAN's. The spectrum is of independent electrons on a finer mesh, with the empty bands raised by HSE06's shift. Tauc's line is fitted where α is 100,000 to 400,000 per cm. The index is at 1550 nm, from that spectrum alone. The index leaves out the defects' absorption, below the Tauc gap or under 0.25 eV in r²SCAN. A nearly gapless cell's index can be a fifth from the others'.", "check_against_measurements": {"summary": "Against measurements on chalcogenide films and glasses, this method's mean error, and its root-mean-square error in a change, were: density 3% low and 4% (32 cases, and 1 with no value); Young's modulus 14% low and 20% (32 cases); index 7% high and 11% (18 cases); dielectric constant κ 4% high and 24% (8 cases, and 2 with no value); Tauc gap 22% low and 29% (27 cases). Over amorphous materials of all sorts, they were 1% high and 2% for 50 bond lengths, and 1% high and 13% for 53 coordination numbers. Between like materials the Tauc gap did no better than predicting no change. There were too few cases to judge dielectric constant κ. No formation energy or thermal conductivity was compared.", "properties": {"density": {"bar": "met", "least_change_taken_as_resolved": "10%"}, "Young's modulus": {"bar": "missed, with an error in a change of 20%, against a bar of 13% and 44% for predicting no change", "least_change_taken_as_resolved": "22%"}, "refractive index": {"bar": "missed, with an error in a change of 11%, against a bar of 3.5% and 22% for predicting no change", "least_change_taken_as_resolved": "13%"}, "mean bond length": {"bar": "missed, with an error in a change of 2.7% among films, against a bar of 2% and 22% for predicting no change", "least_change_taken_as_resolved": "4%"}, "mean coordination number": {"bar": "missed, with an error in a change of 13% (15% among films), against a bar of 10% and 69% for predicting no change", "least_change_taken_as_resolved": "17%"}}, "failed": {"Tauc gap, between like materials": "an error in a change of 29%, against a bar of 9% and 24% for predicting no change"}}, "atoms_in_the_cell": {"As": 8, "S": 83, "Se": 9}, "density_g_per_cm3": 2.39, "youngs_modulus_gpa": 7.513, "mean_coordination": 2.08, "mean_bond_length_angstrom": 2.133, "formation_energy_ev_per_atom": 0.058, "static_dielectric_constant": 5.122, "refractive_index": 2.14, "tauc_gap_ev": 2.305, "bulk_modulus_gpa": 7.141, "shear_modulus_gpa": 2.836, "electronic_dielectric_constant": 4.693, "hse06_gap_between_levels_at_gamma_ev": 2.606, "failures": [], "structure_from_the_learned_potential": {"cubic_cell_side_angstrom": 13.747, "positions_angstrom": {"As": [[2.972, 2.376, 11.97], [1.894, 7.904, 2.503], [13.682, 1.443, 3.768], [13.475, 8.436, 6.21], [7.193, 5.351, 1.714], [11.796, 11.712, 6.802], [9.116, 3.857, 13.321], [9.724, 3.857, 5.74]], "S": [[10.699, 0.675, 5.175], [3.859, 12.565, 6.622], [5.75, 2.983, 7.546], [7.781, 9.787, 9.085], [12.635, 4.319, 2.347], [4.223, 10.03, 9.266], [10.6, 3.037, 11.761], [1.486, 5.355, 0.441], [7.896, 12.74, 11.876], [12.985, 3.584, 4.209], [5.873, 12.166, 6.373], [0.535, 9.15, 11.612], [10.117, 11.949, 9.75], [6.385, 1.091, 7.921], [8.978, 8.289, 8.381], [6.756, 0.234, 6.056], [13.275, 1.1, 7.255], [9.743, 1.751, 6.642], [2.958, 6.718, 0.856], [13.306, 12.498, 1.439], [7.889, 3.371, 4.479], [7.395, 4.188, 11.841], [6.368, 7.476, 1.853], [2.58, 10.016, 5.086], [2.888, 0.984, 8.833], [13.561, 7.846, 1.553], [2.912, 12.058, 4.897], [9.767, 0.46, 0.519], [1.903, 0.507, 12.877], [9.363, 0.013, 3.791], [0.735, 5.761, 10.324], [5.134, 8.899, 6.434], [1.867, 2.395, 10.006], [1.076, 11.414, 2.273], [5.745, 11.107, 0.696], [3.907, 2.89, 6.608], [4.249, 3.617, 4.741], [11.86, 6.124, 8.166], [9.89, 6.0, 13.196], [8.94, 9.316, 2.813], [10.744, 11.067, 13.548], [1.292, 10.976, 11.033], [5.926, 2.479, 1.812], [12.088, 6.585, 6.213], [3.951, 11.981, 0.323], [12.962, 11.295, 4.87], [11.575, 11.368, 1.642], [10.565, 4.591, 2.363], [8.629, 11.494, 8.364], [4.384, 1.296, 1.235], [5.145, 4.404, 1.427], [12.25, 9.165, 11.225], [7.883, 8.704, 1.203], [0.02, 6.645, 13.606], [1.78, 2.407, 2.863], [7.972, 3.079, 10.247], [9.389, 13.603, 10.639], [1.984, 7.09, 9.391], [3.478, 5.934, 8.575], [12.926, 1.932, 13.74], [7.37, 5.295, 3.989], [12.284, 9.399, 4.524], [12.37, 3.559, 12.65], [13.72, 0.636, 12.33], [0.955, 1.479, 5.843], [10.206, 6.371, 1.489], [1.129, 6.246, 3.873], [6.105, 6.972, 10.21], [4.302, 9.155, 4.464], [6.503, 7.466, 6.306], [4.225, 5.681, 4.918], [9.621, 1.449, 2.223], [5.98, 7.613, 12.135], [8.519, 4.877, 7.381], [3.73, 13.491, 10.192], [4.77, 1.181, 11.268], [13.432, 12.914, 7.886], [2.347, 6.218, 5.519], [4.758, 5.387, 10.056], [4.287, 8.801, 12.255], [4.788, 10.47, 11.122], [3.203, 0.875, 2.842], [11.148, 9.135, 12.954]], "Se": [[7.459, 10.594, 3.929], [2.068, 10.837, 9.004], [9.571, 4.295, 9.213], [13.42, 4.634, 8.76], [12.455, 9.736, 7.985], [7.65, 0.58, 13.299], [6.883, 12.19, 2.316], [2.294, 10.513, 0.663], [8.579, 8.334, 6.218]]}}, "structure_relaxed_by_dft": {"cubic_cell_side_angstrom": 14.025, "positions_angstrom": {"As": [[3.062, 2.513, 12.187], [1.922, 8.024, 2.556], [14.009, 1.52, 3.942], [13.788, 8.614, 6.482], [7.34, 5.382, 1.849], [12.121, 11.925, 6.846], [9.383, 3.97, 13.581], [9.868, 3.833, 5.859]], "S": [[10.739, 0.664, 5.188], [3.835, 12.881, 6.682], [5.9, 3.064, 7.689], [7.955, 9.961, 9.132], [12.909, 4.257, 2.444], [4.089, 10.182, 9.361], [10.884, 3.149, 12.03], [1.537, 5.495, 0.454], [8.082, 12.889, 12.217], [13.369, 3.678, 4.34], [5.858, 12.48, 6.785], [0.434, 9.439, 11.66], [10.179, 12.309, 9.828], [6.535, 1.21, 8.14], [9.095, 8.417, 8.422], [6.863, 0.169, 6.343], [13.46, 1.079, 7.38], [9.827, 1.705, 6.71], [3.031, 6.828, 0.969], [13.747, 12.788, 1.59], [7.993, 3.434, 4.619], [7.705, 4.397, 12.066], [6.485, 7.5, 1.854], [2.734, 10.24, 5.094], [2.962, 1.029, 9.101], [13.884, 7.958, 1.54], [3.149, 12.264, 4.868], [9.863, 0.519, 0.576], [2.005, 0.667, 13.194], [9.326, 0.094, 3.835], [0.723, 5.925, 10.518], [5.287, 9.097, 6.452], [1.931, 2.469, 10.257], [1.215, 11.597, 2.286], [5.802, 11.154, 0.654], [4.022, 2.961, 6.792], [4.374, 3.716, 4.936], [12.085, 6.309, 8.327], [10.295, 6.056, 13.635], [8.987, 9.421, 2.941], [11.108, 11.45, 13.961], [1.346, 11.252, 11.266], [5.967, 2.488, 1.804], [12.367, 6.8, 6.381], [4.075, 12.152, 0.246], [13.527, 11.464, 5.075], [11.984, 11.714, 1.76], [10.827, 4.563, 2.496], [8.789, 11.673, 8.406], [4.36, 1.396, 1.248], [5.256, 4.47, 1.626], [12.411, 9.646, 11.45], [8.047, 8.712, 1.284], [0.192, 6.861, 13.837], [1.887, 2.47, 3.13], [8.207, 3.199, 10.505], [9.298, 13.853, 10.748], [2.023, 7.25, 9.637], [3.476, 6.16, 8.692], [13.083, 1.715, 13.971], [7.542, 5.372, 4.131], [12.876, 9.595, 4.624], [12.615, 3.496, 13.086], [0.102, 0.618, 12.559], [0.939, 1.466, 6.044], [10.454, 6.358, 1.683], [1.167, 6.335, 3.888], [6.168, 7.091, 10.319], [4.39, 9.26, 4.502], [6.584, 7.587, 6.367], [4.259, 5.772, 5.067], [9.562, 1.519, 2.263], [5.966, 7.728, 12.242], [8.733, 4.925, 7.52], [3.828, 13.878, 10.485], [4.883, 1.309, 11.502], [13.647, 13.171, 8.024], [2.363, 6.343, 5.559], [4.857, 5.512, 10.047], [4.333, 8.992, 12.329], [4.873, 10.607, 11.158], [3.28, 0.935, 2.93], [11.487, 9.536, 13.265]], "Se": [[7.482, 10.778, 3.921], [2.09, 11.31, 9.221], [9.776, 4.332, 9.371], [13.65, 4.843, 8.953], [12.595, 9.953, 8.128], [7.779, 0.496, 13.574], [7.032, 12.265, 2.183], [2.36, 10.777, 0.575], [8.673, 8.393, 6.256]]}}, "run_times": ["melt and quench on a learned NEP in LAMMPS, and an anneal on PET-MAD-S 1.6, 6 runs (100 atoms): 1,012 to 1,778 s each on 4 vCPUs (AMD EPYC).", "r²SCAN+rVV10 relaxation in VASP, 6 runs (100 atoms): 504 to 4,524 s each on 16 vCPUs (AMD EPYC, Intel Xeon).", "r²SCAN response to a field in VASP, 3 runs (100 atoms): 1,253 to 1,724 s each on 16 vCPUs (AMD EPYC).", "r²SCAN+rVV10 force constants in VASP, 3 runs (100 atoms): 496 to 1,156 s each on 16 vCPUs (AMD EPYC).", "r²SCAN+rVV10 elastic constants in VASP, 6 runs (100 atoms): 798 to 9,260 s each on 16 vCPUs (AMD EPYC).", "HSE06 levels in VASP, 4 runs (100 atoms): 190 to 2,577 s each on 16 vCPUs (AMD EPYC, Intel Xeon).", "r²SCAN optical spectrum in VASP, 4 runs (100 atoms): 605 to 3,340 s each on 16 vCPUs (AMD EPYC, Intel Xeon).", "r²SCAN response to a field in VASP, with no result: 250 s on 16 vCPUs (AMD EPYC)."]}